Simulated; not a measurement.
{"reaction": "AsH2(tBu) + HF → AsH(tBu)F + H2", "what": "Exchange of H in (tert-butyl)arsine with HF, in the gas", "ligands": {"tBu": "tert-butyl"}, "about": "Each species is calculated as one uncharged molecule in vacuum, in its lowest form found, whatever its form in a real solid, liquid or vapour. Molecules are chosen to fill series, and some have never been made.", "series": ["Exchange of H in AsH2(tBu) with a co-reactant, in the gas"], "method": {"program": "The DFT code, in Gaussian basis sets, with all electrons and scalar relativity (X2C).", "structures": "Shapes, conformers and spins were searched with the learned potential OrbMol-v2. The lowest few of each spin were then relaxed in PBE0-D3(BJ), which also gave the harmonic vibrations. That used x2c-TZVPPall on C and H, and the energies' basis on other atoms.", "energies": "Single points on those structures, each with a search for lower electronic states, in x2c-TZVPPall (quadruple zeta from K on) with added diffuse functions, and with no counterpoise correction. Open shells are unrestricted, and so is a singlet where that lowers it. Each species has the spin that is lowest in ωB97M-V, which is the main method. ωB97M(2) is a double hybrid.", "CCSD(T)": "On restricted Hartree–Fock orbitals, in x2c-TZVPPall, plus MP2's change on going to x2c-QZVPPall with added diffuse functions. Hf to Hg instead have cc-pwCVTZ-PP and cc-pwCVQZ-PP, with core potentials. The valence is correlated, with any shells just under it, and the rest is frozen. It isn't extrapolated to a complete basis.", "thermal_terms": "An ideal gas at 1 bar, of rigid rotors with PBE0-D3(BJ)'s unscaled harmonic vibrations. The entropy of modes under about 100 cm⁻¹ is damped by Grimme's formula. Only one conformer counts, so entropies and free energies of floppy molecules are rough. All the methods share these terms, and the spin–orbit shift.", "charges_and_bond_orders": "Intrinsic charges and spin populations come from the DFT code's own form of intrinsic atomic orbitals, and bond orders are Wiberg–Mayer indices in similar orbitals.", "spin_orbit_coupling": "Only degenerate radicals' first-order lowering is counted, from their PBE0 orbitals, or for a free atom from the DFT code's built-in PBE atom."}, "check_against_measurements": "On 30 measured exchange enthalpies (nearly all the mean, per ligand, of replacing all of a centre's halides, methyls or hydrides with HF or water), ωB97M-V is off by a mean of 5 kJ/mol (11%), and passes the marks that were set beforehand. Its changes between like molecules are 19% off, and 58 of the 58 clear ones have the right sign. The other methods' mean errors are PBE0-D3(BJ) 15% on 32, r²SCAN-D4 10% on 32, ωB97M(2) 9.7%, CCSD(T) 7.6%. Cases that the two ωB97M functionals were probably fitted to don't count for those.", "check_of_the_search": "Of 139 random reactions that were searched again, with 2.5 times the effort and other random starts, 0 of 263 species and 2 of 32 saddles came out over 4 kJ/mol lower. The largest fall in a barrier was 41 kJ/mol (13%). The reaction enthalpies moved by a mean of 0.1 kJ/mol (0.04%). That leaves out 1 whose repeat hadn't ended.", "products_less_reactants": {"enthalpy_at_298_K_kJ_per_mol": {"ωB97M-V": -2.9, "PBE0-D3(BJ)": 6.4, "r²SCAN-D4": -6.5, "ωB97M(2)": -0.4, "CCSD(T)": 8.5}, "agreement": "The 5 values disagree on its sign. They span 15 kJ/mol.", "its_parts_kJ_per_mol": {"ωB97M-V electronic energy": 7.5, "spin–orbit shift": 0.0, "PBE0-D3(BJ) zero-point energy": -12.7, "heating to 298 K": 2.3}, "PBE0-D3(BJ)_entropy_at_298_K_J_per_mol_K": -18, "ωB97M-V_Gibbs_energy_at_1_bar_kJ_per_mol": {"298 K": 2, "500 K": 6, "700 K": 10}, "D3(BJ)_dispersion's_part_of_PBE0's_value_kJ_per_mol": -0.6}, "barrier": {"path": "One step, in the reactant's spin, in which one molecule of the co-reactant binds to the centre, and passes a hydrogen to the leaving ligand's donor atom. No other mechanism was searched, and one may be faster. Any complex of the two reactants isn't calculated here. Where a Lewis acid meets a base such as NH3 or H2O, the barrier from their complex can be higher by 100 kJ/mol or more.", "search": "It's the lowest found in 24 tries with the learned potential OrbMol-v2, refined in PBE0-D3(BJ). Only the potential's own saddle, which lies close by, was followed downhill to both sides.", "check_against_measurements": "This kind of step is unchecked, as the check had no such case. A check on 9 measured activation energies (of β-hydride elimination from alkyls of B, Al and Ga, and of the decay of SiH4, Si2H6 and GeH4) missed its marks, as only 5 gave a saddle in PBE0. With ωB97M-V added for such saddles, 9 of the same cases give one, and ωB97M-V is off by a mean of 10 kJ/mol (6.3%), and most on Si2H6, whose saddle lies under its products. Its changes between like molecules are 83% off, and too few are clear for a verdict.", "from_the_separate_reactants_to_the_saddle_without_tunnelling": {"enthalpy_at_298_K_kJ_per_mol": {"ωB97M-V": 198.1, "PBE0-D3(BJ)": 194.1, "r²SCAN-D4": 182.4, "ωB97M(2)": 206.3, "CCSD(T)": 218.8}, "agreement": "The 5 values agree on its sign. They span 36 kJ/mol, or 18% of ωB97M-V's.", "its_parts_kJ_per_mol": {"ωB97M-V electronic energy": 206.8, "spin–orbit shift": 0.0, "PBE0-D3(BJ) zero-point energy": -4.6, "heating to 298 K": -4.1}, "PBE0-D3(BJ)_entropy_at_298_K_J_per_mol_K": -133, "ωB97M-V_Gibbs_energy_at_1_bar_kJ_per_mol": {"298 K": 238, "500 K": 266, "700 K": 294}, "D3(BJ)_dispersion's_part_of_PBE0's_value_kJ_per_mol": -5.1}, "saddle_in_PBE0-D3(BJ)": {"imaginary_wavenumber_cm⁻¹": 1176, "breaking": [{"bond": "F–H", "length_Å": 1.321, "order": 0.22}, {"bond": "As–H", "length_Å": 1.919, "order": 0.31}], "forming": [{"bond": "H–H", "length_Å": 0.888, "order": 0.54}, {"bond": "As–F", "length_Å": 2.133, "order": 0.29}], "moving_hydrogen's_intrinsic_charge_e": 0.24, "centre's_intrinsic_charge_e": 0.61, "atoms_Å": "As 0.000 0.000 0.000; H 0.393 1.408 -0.501; H 0.777 0.981 1.455; C -1.853 0.649 -1.939; C -1.905 0.343 -0.446; C -2.702 -0.926 -0.189; C -2.477 1.515 0.331; H -1.335 1.587 -2.147; H -2.873 0.739 -2.324; H -1.368 -0.148 -2.512; H -2.708 -1.175 0.871; H -3.736 -0.780 -0.519; H -2.298 -1.779 -0.740; H -1.914 2.433 0.148; H -3.513 1.689 0.019; H -2.476 1.312 1.402; F -0.702 -0.497 1.952; H 0.232 0.435 1.894"}}, "rates": {"method": "Transition-state theory for this one path, with no tunnelling or recrossing, for a free precursor molecule in 100 Pa of the co-reactant. It's capped where the step or its reverse would outrun the collisions of hard spheres 5 Å across. Where the two bind by over about 90 kJ/mol, most of the precursor can be held as their complex, and reacts more slowly than this. It's the forward rate alone, in the high-pressure limit, so a small molecule at a reactor's pressure can be far slower, and a surface far faster. The rates aren't checked against measurements, and an error of 10 kJ/mol changes one 8-fold at 300 °C. The methods share their entropies, whose error can be tenfold too, and isn't in the spread.", "200 °C": {"log10_of_the_rate_per_s": {"ωB97M-V": -18.9, "PBE0-D3(BJ)": -18.5, "r²SCAN-D4": -17.2, "ωB97M(2)": -19.8, "CCSD(T)": -21.2}, "spread_across_methods_in_powers_of_ten": 4.0, "in_ωB97M-V": {"set_by": "the saddle", "ΔH_kJ_per_mol": 198, "log10_of_the_prefactor_of_exp(−ΔH/RT)_per_s": 2.9}}, "300 °C": {"log10_of_the_rate_per_s": {"ωB97M-V": -15.1, "PBE0-D3(BJ)": -14.7, "r²SCAN-D4": -13.7, "ωB97M(2)": -15.8, "CCSD(T)": -17.0}, "spread_across_methods_in_powers_of_ten": 3.3, "in_ωB97M-V": {"set_by": "the saddle", "ΔH_kJ_per_mol": 198, "log10_of_the_prefactor_of_exp(−ΔH/RT)_per_s": 2.9}}, "400 °C": {"log10_of_the_rate_per_s": {"ωB97M-V": -12.4, "PBE0-D3(BJ)": -12.1, "r²SCAN-D4": -11.2, "ωB97M(2)": -13.0, "CCSD(T)": -14.0}, "spread_across_methods_in_powers_of_ten": 2.8, "in_ωB97M-V": {"set_by": "the saddle", "ΔH_kJ_per_mol": 198, "log10_of_the_prefactor_of_exp(−ΔH/RT)_per_s": 3.0}}}, "species": [{"species": "AsH2(tBu)", "name": "(tert-butyl)arsine", "formula": "C4H11As", "spin": "singlet", "starts_relaxed": {"by the learned potential": 24, "by DFT, until clearly higher": 1}, "in_PBE0-D3(BJ)": {"bonds_to_the_centre": [{"ligand": "H", "count": 2, "distances_Å": {"As–H": 1.522}, "bond_order": 0.98, "relaxed_force_constant_N_per_m": 277, "ligand's_intrinsic_charge_e": -0.03}, {"ligand": "tBu", "count": 1, "distances_Å": {"As–C": 1.999}, "bond_order": 0.93, "relaxed_force_constant_N_per_m": 210, "ligand's_intrinsic_charge_e": -0.1}], "angles_degrees": {"C–As–H": [96], "H–As–H": [92]}, "centre's_charge_e": {"intrinsic": 0.17, "Bader": 0.78}, "dipole_moment_D": 1.11, "highest_filled_level_eV": -7.02, "orbital_gap_eV": 6.68, "zero_point_energy_kJ_per_mol": 359.8, "entropy_at_298_K_J_per_mol_K": 355, "strongest_harmonic_infrared_bands_[cm⁻¹,km/mol]": [[2172, 100], [2185, 114], [3022, 61], [3030, 48], [3098, 67]], "atoms_Å": "As 0.000 0.000 0.000; H 0.376 1.442 -0.311; H -0.276 0.331 1.460; C -1.885 0.188 -2.120; C -1.900 0.164 -0.598; C -2.628 -1.076 -0.098; C -2.561 1.420 -0.056; H -1.357 1.064 -2.503; H -2.910 0.225 -2.503; H -1.408 -0.703 -2.534; H -2.644 -1.121 0.993; H -3.667 -1.064 -0.444; H -2.166 -1.994 -0.469; H -2.046 2.321 -0.394; H -3.599 1.477 -0.402; H -2.571 1.428 1.036"}}, {"species": "HF", "name": "hydrogen fluoride", "formula": "HF", "smiles": "F", "spin": "singlet"}, {"species": "AsH(tBu)F", "name": "(tert-butyl)fluoroarsine", "formula": "C4H10AsF", "spin": "singlet", "starts_relaxed": {"by the learned potential": 24, "by DFT, until clearly higher": 1}, "in_PBE0-D3(BJ)": {"bonds_to_the_centre": [{"ligand": "H", "count": 1, "distances_Å": {"As–H": 1.531}, "bond_order": 0.95, "relaxed_force_constant_N_per_m": 266, "ligand's_intrinsic_charge_e": -0.05}, {"ligand": "tBu", "count": 1, "distances_Å": {"As–C": 1.983}, "bond_order": 0.91, "relaxed_force_constant_N_per_m": 216, "ligand's_intrinsic_charge_e": -0.11}, {"ligand": "F", "count": 1, "distances_Å": {"As–F": 1.763}, "bond_order": 0.68, "relaxed_force_constant_N_per_m": 372, "ligand's_intrinsic_charge_e": -0.55}], "angles_degrees": {"C–As–F": [98], "C–As–H": [94], "F–As–H": [95]}, "centre's_charge_e": {"intrinsic": 0.71, "Bader": 1.2}, "dipole_moment_D": 2.44, "highest_filled_level_eV": -7.22, "orbital_gap_eV": 6.48, "zero_point_energy_kJ_per_mol": 345.6, "entropy_at_298_K_J_per_mol_K": 380, "strongest_harmonic_infrared_bands_[cm⁻¹,km/mol]": [[645, 90], [1393, 23], [2135, 136], [3029, 87], [3100, 54]], "atoms_Å": "As 0.000 0.000 0.000; H -1.253 -0.745 0.469; C -0.461 -1.288 -2.444; C -0.611 0.119 -1.882; C 0.318 1.090 -2.599; C -2.052 0.593 -1.964; H -1.119 -2.000 -1.940; H -0.726 -1.293 -3.506; H 0.567 -1.654 -2.365; H 0.250 2.092 -2.172; H 1.360 0.766 -2.548; H 0.041 1.158 -3.656; H -2.347 0.705 -3.013; H -2.734 -0.119 -1.496; H -2.180 1.559 -1.474; F -0.558 1.586 0.531"}}, {"species": "H2", "name": "hydrogen", "formula": "H2", "smiles": "[H][H]", "spin": "singlet"}], "run_times": ["search over shapes, conformers and spins, with the learned potential OrbMol-v2, 4 runs (2 to 16 atoms): 10 to 69 s each on 4 vCPUs (AMD EPYC).", "PBE0-D3(BJ) relaxations and vibrations, in the DFT code, 2 runs (16 atoms): 43 to 111 s each on 8 vCPUs (AMD EPYC).", "single points in four functionals, with PBE0's charges and bond orders, in the DFT code, 3 runs (16 to 18 atoms): 44 to 104 s each on 8 vCPUs (AMD EPYC).", "PBE0-D3(BJ) relaxations and vibrations, in the DFT code, 2 runs (2 atoms): 3 to 4 s each on 4 vCPUs (AMD EPYC).", "single points in four functionals, with PBE0's charges and bond orders, in the DFT code, 2 runs (2 atoms): 9 to 10 s each on 4 vCPUs (AMD EPYC).", "CCSD(T) in a triple-zeta basis, and MP2 in a quadruple-zeta one, in the DFT code, 3 runs (16 to 18 atoms): 55 to 215 s each on 16 vCPUs (AMD EPYC).", "CCSD(T) in a triple-zeta basis, and MP2 in a quadruple-zeta one, in the DFT code, 2 runs (2 atoms): 3 s each on 4 vCPUs (AMD EPYC).", "search for the saddle point, with the learned potential OrbMol-v2 (18 atoms): 217 s on 4 vCPUs (AMD EPYC).", "PBE0-D3(BJ) saddle search and vibrations, in the DFT code (18 atoms): 84 s on 8 vCPUs (AMD EPYC)."]}